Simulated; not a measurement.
{"formula": "DyNiGe3", "space_group": "Cmmm", "property": "orbital make-up of the electronic states", "method": {"name": "r²SCAN, with Löwdin's projections of the states", "program": "our DFT code", "known_error": "In our tests on 61 crystals, our DFT code and VASP agreed within 0.05 eV on a centre and 1 point on a share nine times in ten, but another choice of orbitals often changes a share by 10 to 60% of itself, and typically moves a centre by 0.1 eV, or by 0.3 for an early metal's d and 0.7 for a metal's p."}, "notes": ["Our DFT code projects the states on free atoms' orbitals, made orthogonal by Löwdin's method, and our own script averages over energy, so counts and shares are approximate.", "A shell's centre is the mean energy of the middle 80% of its filled states, over all its element's atoms, and its marks are the means around their 10% and 90% points. Its count includes its share of the bonds, so a formally empty shell has one too.", "Energies are from the Fermi level, and states are counted down to −12 eV, or −17 for Dy 5d, Ge 4s and Ge 4p. A shell may have gaps between its marks, so its centre is a mean and needn't be a level. Weight in a distant band can pull a mark far out, and the centre too.", "Densities of states are of both spins, and are converged to about 5%, except beside narrow peaks and in dips. Those at the Fermi level are averaged over about 0.1 eV, so beside a steep edge they take in its tail.", "The rest of the states lies in shells that aren't named, such as most elements' outer s, or in no orbital, as between the atoms. Most metals' empty p shells aren't projected on, so their neighbours' counts and shares take in part of that weight.", "The d shell of Dy is wide enough to take in part of the neighbours' states, so its weight in the filled states and at the Fermi level can be too high.", "The remaining notes are on the crystal's structure and ground state.", "Dy is calculated as trivalent, with its 4f electrons held in the core, so their moment and levels are left out. Its PAW file is pslibrary's, regenerated with an added f projector that was set by agreement with VASP."], "values": {"filled_shells": {"Dy 5d": {"electrons_per_atom": 2.3, "centre_eV": -2.96, "lower_mark_eV": -8.8, "upper_mark_eV": -0.5}, "Ni 3d": {"electrons_per_atom": 8.9, "centre_eV": -2.61, "lower_mark_eV": -4.1, "upper_mark_eV": -1.3}, "Ge 4s": {"electrons_per_atom": 1.4, "centre_eV": -9.21, "lower_mark_eV": -11.8, "upper_mark_eV": -4.5}, "Ge 4p": {"electrons_per_atom": 2.8, "centre_eV": -3.78, "lower_mark_eV": -8.5, "upper_mark_eV": -1.1}}, "states_at_the_fermi_level_per_eV_per_atom": 0.25, "mean_states_per_eV_per_atom_in_ranges_from_the_fermi_level": {"−1.5 to 0 eV": 0.45, "−0.3 to 0 eV": 0.25, "0 to 0.3 eV": 0.22, "0 to 1.5 eV": 0.27}, "shares_at_the_fermi_level_percent": {"Ge 4p": 35, "Dy 5d": 33, "Ni 3d": 23, "Ge 4s": 5, "the rest": 4}, "states_at_the_fermi_level_per_eV_per_atom_of_its_element": {"Dy 5d": 0.41, "Ni 3d": 0.28, "Ge 4s": 0.021, "Ge 4p": 0.14}}, "structure": {"cell": {"a": 4.066, "b": 21.454, "c": 4.067}, "sites": [["Dy", "4i", 0, 0.1684, 0], ["Ni", "4j", 0, 0.3897, 0.5], ["Ge", "4i", 0, 0.4427, 0], ["Ge", "4j", 0, 0.0575, 0.5], ["Ge", "4j", 0, 0.2835, 0.5]], "relaxed_in": "r²SCAN", "starting_structure": "a calculated one from the Materials Project"}, "ground_state": {"method": "r²SCAN", "program": "our DFT code", "energy_above_hull_meV_per_atom": 0, "magnetic_order_without_4f_moments": "none"}, "notes_on_the_results": {"notes": ["Within 1.5 eV of the Fermi level the density of states, per eV and atom and averaged over about 0.1 eV, is highest (0.71) at the lower end of that range. Within 1.5 eV of the Fermi level it is lowest (0.20) at +0.65 eV."]}, "run_times": {"this_property": ["Our DFT code, r²SCAN single point with density of states (10 atoms, 9×9×9 k-mesh, 4,624-point k-mesh for the density of states): 61 s on 16 vCPUs (AMD EPYC)."]}}